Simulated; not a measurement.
{"formula": "CaMgSe2", "space_group": "R-3m", "property": "point defect", "of": {"defect": "interstitial Se"}, "method": {"name": "HSE06 supercell at one k-point, with the atoms held where r²SCAN left them after a search in PBEsol, and corrected for its size", "program": "VASP 6.6.1, with our DFT code for the band gap and the permittivities, and pydefect 0.10.1 for the correction", "known_error": "This sort of defect wasn't checked systematically, but donors' levels deeper than 0.1 eV were 0.3 eV from measured ones on average, and anion vacancies' 0.5 eV; it binds localised holes less deeply than our study in r²SCAN, by up to 2 eV in the widest gaps."}, "notes": ["Charges from +2 to −2 were calculated, in a supercell of 48 atoms whose images lie 10.7 Å apart. There, at one mean-value k-point, away from Γ, VASP relaxed 16 defect structures with PBEsol, and then, with r²SCAN, the best at each charge that the defect held. A relaxation stops, often at its first step in the second functional, once it is predicted to gain under 4 meV more in the first or 8 meV in the second, and that gain is counted. One that runs out of steps may have up to 50 meV left. The size correction (after Kumagai and Oba) uses a static permittivity of 13.6 to 13.7 by axis.", "VASP then ran HSE06 on six of the defect's structures and on the perfect cell, with the atoms held. Those are the states that were stable in r²SCAN or might become so, and the hybrid hasn't tested any other charge. The valence-band top is the perfect cell's highest level, moved by r²SCAN's step from its k-point to the true top, and the gap of 3.4 eV is HSE06's by our DFT code.", "Each charge's spin was chosen at a k-point that splits degenerate levels, and in PBEsol unless another came close there, so a higher one may be the true one. Only its likeliest places were calculated, so a lower one may have been missed. Only the nearest neighbours are listed, so longer bonds may be left out.", "The remaining notes are on the crystal's structure and ground state.", "The gap in r²SCAN is typically 20 to 30% too narrow, by our tests."], "caution": "Some of these results are doubtful; see the notes after them.", "values": {"host_band_gap_eV": 3.37, "stable_charges": [2, 1, 0, -2], "further_charges_may_be_stable": true, "transition_levels": [{"charges": "+2/+1", "above_valence_band_eV": 0.36, "below_conduction_band_eV": 3.01}, {"charges": "+1/0", "above_valence_band_eV": 0.43, "below_conduction_band_eV": 2.94}, {"charges": "0/-2", "above_valence_band_eV": 2.98, "below_conduction_band_eV": 0.38}]}, "structure": {"cell": {"a": 4.034, "c": 19.771}, "sites": [["Ca", "3a", 0, 0, 0], ["Mg", "3b", 0, 0, 0.5], ["Se", "6c", 0, 0, 0.2433]], "relaxed_in": "r²SCAN", "starting_structure": "a calculated one from the Alexandria database"}, "ground_state": {"method": "r²SCAN", "program": "our DFT code", "energy_above_hull_meV_per_atom": 27, "magnetic_order": "none"}, "notes_on_the_results": {"notes": ["As the Fermi level rises through the gap, the defect's charge goes from +2 to +1, then 0, then −2. (+2/+1) lies 0.36 eV above the valence-band top and 3.01 eV below the conduction-band bottom. (+1/0) lies 0.43 eV above the valence-band top and 2.94 eV below the conduction-band bottom. (0/−2) lies 2.98 eV above the valence-band top and 0.38 eV below the conduction-band bottom. It takes more than one electron at once, but there the charge −1 lies 0.06 eV higher, so near that a negative U isn't shown.", "Counting from the valence-band top, the study from r²SCAN's energies, in the same gap, has (+2/+1) at 0.34 eV; (+1/0) at 0.54 eV; (0/−1) unsettled at 2.86 eV; (−1/−2) at 3.08 eV. That study's energy at a charge of −1 isn't plain r²SCAN's, whose self-interaction tends to spread a carrier. The trapped hole's energy is taken from its orbital, as calculated in the same structure without that carrier.", "At a charge of −2, it has 1 Mg at 2.37 Å and 3 Ca at 2.64 to 2.69 Å, and 3 Se atoms have moved 0.6 to 0.8 Å away from it. At a charge of 0, it has 1 Se at 2.33 Å, 1 Mg at 2.44 Å and 1 Ca at 2.67 Å, and one Se atom has moved 0.9 Å away from it. At a charge of +1, with one unpaired electron and 54% of the atoms' spin on two Se, it has 1 Se at 2.31 Å, 1 Mg at 2.45 Å and 1 Ca at 2.75 Å, and one Se atom has moved 0.8 Å away from it. At a charge of +2, it has 1 Mg at 2.50 Å, 3 Se at 2.51 Å and 1 Ca at 3.02 Å, and one Mg atom has moved 1.0 Å away from it.", "With self-interaction taken out, the study in r²SCAN traps a hole 3.08 eV from the valence-band top, at a charge of −1. Methods can differ by half an eV or more on such a carrier, even on one structure.", "The charge +1 is stable by only 0.04 eV, which is within this method's error, so it may not be stable at all. HSE06 often makes so wide a gap too narrow, by a few tenths of an eV or, in the widest, by over 2 eV, so levels may lie further from one edge or both than is given, and one just inside the true gap may be missed."]}, "run_times": {"this_property": ["Our DFT code, r²SCAN single point (4 atoms, 108 k-points): 3 s on 4 vCPUs (Intel Xeon).", "Our DFT code, HSE06 single point (4 atoms, 108 k-points): 6 s on 16 vCPUs (Intel Xeon).", "Our DFT code, r²SCAN single point with band energies (4 atoms, 196 k-points, bands at 4 k-points): 4 s on 4 vCPUs (Intel Xeon).", "Our DFT code, r²SCAN DFPT Γ-point phonons, permittivity and Born charges with their ground state (4 atoms, 108 k-points, further k-points of its own for the field's response): 26 s on 4 vCPUs (AMD EPYC).", "pydefect, finite-size charge corrections, 26 runs: 1 to 4 s each on 4 vCPUs (AMD EPYC), summing to 66 s.", "Its runs, timed or not, include those on the perfect crystal, and the semilocal search for the defect's structures."]}}